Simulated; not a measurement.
{"formula": "Ti2Ni2AlSb", "space_group": "I-42d", "property": "effective masses", "method": {"name": "r²SCAN without spin–orbit coupling or phonons, as the bare bands' conductivity masses, averaged over each edge's carriers at 300 K", "program": "The DFT code and BoltzTraP2 26.3.1", "known_error": "We have no test on the edges of a gap that may lie between d levels, whose masses depend strongly on the functional."}, "notes": ["A carrier's mass is the harmonic mean over directions.", "The distance to the next band is the least at one k-point, among the states within 0.1 eV of the edge.", "Coordinates of k are in the reciprocal axes of the conventional cell.", "The remaining notes are on the crystal's structure and ground state.", "In an intermetallic compound, boride, carbide or silicide of a transition metal, the gap in r²SCAN can be too wide as well as too narrow."], "caution": "Some of these results are doubtful; see the notes after them.", "values": {"electron_mass_mₑ": 0.96, "electron_masses_by_direction_mₑ": {"in the ab plane": 0.92, "along c": 1.1}, "electron_density_of_states_mass_mₑ": 1.6, "effective_density_of_conduction_states_at_300_K_per_cm3": 5.1e+19, "conduction_bottom_at": "Γ", "distance_to_the_next_conduction_band_eV": 0.0, "hole_mass_mₑ": 2.3, "hole_masses_by_direction_mₑ": {"in the ab plane": 2.2, "along c": 2.5}, "hole_density_of_states_mass_mₑ": 10, "effective_density_of_valence_states_at_300_K_per_cm3": 8.2e+20, "valence_top_at": "near k = (0.18, 0.18, 0)", "distance_to_the_next_valence_band_eV": 0.0}, "structure": {"cell": {"a": 5.797, "c": 11.597}, "sites": [["Ti", "8c", 0, 0, 0.2432], ["Ni", "8d", 0.2422, 0.25, 0.125], ["Al", "4a", 0, 0, 0], ["Sb", "4b", 0, 0, 0.5]], "relaxed_in": "r²SCAN", "starting_structure": "a calculated one from the Open Quantum Materials Database"}, "ground_state": {"method": "r²SCAN", "program": "dft", "energy_above_hull_meV_per_atom": 0, "magnetic_order": "none"}, "notes_on_the_results": {"notes": ["HSE06 puts the valence top at Γ, so the holes' masses may differ from these."]}, "run_times": {"this_property": ["r²SCAN single point with band energies, 2 runs (12 atoms, 147 k-points): 16 s (bands at 1 k-point) and 23 s (bands at 30 k-points) on 4 vCPUs (AMD EPYC).", "r²SCAN single point with band energies, 5 runs (12 atoms, 147 k-points): from 17 s (bands at 182 k-points) to 29 s (bands at 320 k-points) on 16 vCPUs (AMD EPYC), summing to 1.9 min.", "BoltzTraP2, band interpolation and Boltzmann transport (12 atoms, 9 bands, 658 irreducible k-points): 20 s on 4 vCPUs (AMD EPYC).", "Together these used 34 vCPU-minutes."]}}